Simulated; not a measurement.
{"property": "capture of carriers at a defect's level", "host": "α-Al₂O₃", "formula": "Al2O3", "space_group": "R-3c", "defect": "an interstitial H next to an interstitial H", "symbol": "H_i–H_i", "level": "(+2/+1)", "method": "Every value is calculated by DFT, and not measured, in our plane-wave PAW DFT code. Each is under its method's name: the screened hybrid HSE06; DD-r²SCAN, which is r²SCAN with a share of 1/ε∞ = 0.322 of unscreened exact exchange; the middle-range hybrid HISS; or plain r²SCAN, whose gap is too narrow. The cell has 190 sites, on r²SCAN's lattice, with one mean-value k-point and smooth cutoffs centred on 510 eV (HSE06 and HISS) and 540 eV (DD-r²SCAN and r²SCAN). Each charge's start came from a search of many sites, shapes and spins in r²SCAN and HSE06, on an earlier build. HSE06 relaxed those starts. To find two states that a downhill path joins, one charge's structure is then given the other charge and relaxed. Each method relaxed both states at those spins, and followed each along the line through the minima, with closed shells kept unpolarised. Lower electronic states were searched for at both minima's structures, and not at the other points. The points take a looser SCF tolerance than the default, which moved a test's energy by under 0.2 meV. Where the carrier leaves its orbital on the defect, the difference of the two curves is extended as a straight line. Levels have Kumagai and Oba's correction (Phys. Rev. B 89, 195205), and count from that method's own band edges. The ions beyond the cell are added, as a second vibration that a point charge displaces, to the relaxation energies, Huang–Rhys factors, light, barriers and cross-sections. Cross-sections follow Alkauskas, Yan and Van de Walle (Phys. Rev. B 90, 075202), on each method's anharmonic curves. All take HSE06's electron–phonon coupling with the bands within 26 meV of the edge, uncorrected for the cell's charge, and a point charge's Sommerfeld factor at HSE06's harmonic mean mass. That analysis is by our own code. There is no spin–orbit coupling, dispersion term, vibrational entropy or narrowing of the gap by vibrations.", "lab_check": {"result": "This kind missed most of the marks that were set before it was compared with measurements. Only its levels passed. The figures are HSE06's, mostly for Si, Ge and GaN, and no gate oxide or silicon nitride was checked.", "levels": "Passed in HSE06 and DD-r²SCAN, and missed in the other two. 55 of 57 were found, and missed by 0.13 eV on average (10% of the gap), and by up to 0.67. DD-r²SCAN's missed by 0.13, HISS's by 0.18 and r²SCAN's by 0.28. Differences within a host missed by 0.14 eV, which is 90% of their mean size, though those over 0.2 eV had the right sign in 93% of pairs. The only three in oxides (Ga₂O₃ and ZnO) were all about 0.4 eV too shallow (34 to 71% of their depth). HSE06's gaps of GaN and AlN are 8% too narrow, and the other hybrids' 5 to 16% too wide. Oxides' gaps may be further off.", "relaxation_energies": "Missed. 20 were too large by 0.17 eV on average (53% of the measured mean), as an offset and not a factor, and the other hybrids' were larger still. In GaN about 0.07 eV of that comes from how the measured ones are defined. Changes within a host were good to 28%, and those over 0.1 eV had the right sign in 96% of pairs. Ten phonon energies were 37% too low, largely as they leave out the ions beyond the cell.", "light": "Missed. All 16 energies were too low, by 0.45 eV on average (17%; DD-r²SCAN's missed by 12% and HISS's by 11%) and by up to 1.3 in ZnO, though changes over 0.2 eV within a host all had the right sign. Ten widths in GaN were within 11% on average, but their order was unreliable.", "cross_sections": "Missed badly. 30 of 44 got a value. The 16 that release under three times their relaxation energy were off by a median factor of 10, and by up to 10⁵. The other 14 were off by a median factor of about 6,000, and by up to 10¹⁰ or more, nearly all too low, as were all 7 at attractive centres.", "barriers": "Missed. The cross-sections' own had a value for only 11, which missed by 0.02 eV on average, or as much as their size. Of the 16 classical barriers on the curves, 8 were under 0.1 eV, and the rest were 0.12 to 2.3 eV. So a high barrier or a small cross-section here doesn't show that the real capture is slow."}, "known_error": "A random sample, of 69 levels of 25 defects, was repeated in HSE06 in a cell about twice as large, at one k-point. In gaps over 2 eV the levels moved by 0.3% of the gap on average, the relaxation energies by 1.5% of their mean and the barriers by 5% of theirs. In narrower gaps those were 1.3%, 7% and 27%, the last mostly in a few cases. Cross-sections typically moved under twofold, but at worst by over 10⁵ (in Ge). By the later, fuller set of those repeats, about one in nine distances between the minima, and one in seven Huang–Rhys factors, moved by 10% or more. Searching 26 crossings in all coordinates changed their barriers by about 20% of their mean, and lowered 5 by over 0.1 eV. In a small cell, VASP's HSE06 repeated 172 sums of the two relaxation energies to 0.3% of their mean in the wider gaps, and to 0.5% in the narrower. In one more it ended in another electronic state, and was 55% higher. A barrier that rests on an extended curve is rough. Searching 61 defects again, with three times the random moves, found a lower state at 7 of their 183 stable charges (4%).", "definitions": "Q is the mass-weighted distance along the straight line from the higher charge's minimum (x = 0) to the lower's (x = 1). A charge's relaxation energy is its energy at the other's structure above its own minimum. Its phonon energy is from the cell's curvature along Q about that minimum, and its Huang–Rhys factor counts the phonons in its relaxation. A barrier on the curves is the least classical energy at which the two states meet, with the carrier at its band's edge. Tunnelling or a crossing off the line can make a real activation energy far lower, and a repulsive centre's field adds to it. Marcus's is (released − λ)²/4λ, for the mean relaxation energy λ, where the two are within twofold. A capture is inverted if it releases more than the final charge's relaxation energy. Light's energies are vertical ones, between the level and that band's edge. They're given where they lie in the gap and both charges keep the carrier on the defect, and don't show that it glows. A width is at half height, for a Gaussian. It takes one vibration along the line for all those in the cell, and so is narrower than they would give wherever soft and stiff ones both take part. A cross-section is for direct capture by many phonons alone, into one final structure, and is the coefficient over √(3kT/m), with the density-of-states mass. It leaves out capture through excited or hydrogen-like states, other vibrations, Auger capture and light, so a real one can be far larger. The carrier is taken to be in its band, though many oxides trap holes by themselves. A host's atom between the sites, with an empty site beside it, has sometimes just swung aside by about 1 Å, with its bonds whole. A small v is a vacancy.", "notes_with_values_in_HSE06_unless_they_name_another_method": ["Some of these results are doubtful; see the notes after them."], "band_gap_eV": {"HSE06": 8.11, "DD-r²SCAN": 10.15, "HISS": 9.45, "r²SCAN": 7.15}, "level_above_valence_band_eV": {"HSE06": 5.67, "DD-r²SCAN": 6.76, "HISS": 6.45, "r²SCAN": 4.66}, "distance_between_the_minima_u½Å": {"HSE06": 2.0, "DD-r²SCAN": 2.01, "HISS": 2.01, "r²SCAN": 1.99}, "longest_move_of_an_atom_Å": {"HSE06": 0.79, "DD-r²SCAN": 0.79, "HISS": 0.79, "r²SCAN": 0.81}, "part_of_each_relaxation_energy_from_ions_beyond_the_cell_eV": 0.39, "states": [{"charge": 2, "net_spin_μB": 0, "structure_in_HSE06": "One H lies between the sites, with 1 O at 0.99 Å. One H lies between the sites, with 1 O at 0.99 Å. Those two atoms are 2.10 Å apart.", "relaxation_energy_eV": {"HSE06": 4.59, "DD-r²SCAN": 4.91, "HISS": 5.0, "r²SCAN": 4.32}, "phonon_energy_meV": {"HSE06": 136, "DD-r²SCAN": 143, "HISS": 144, "r²SCAN": 134}, "Huang_Rhys_factor": {"HSE06": 34.0, "DD-r²SCAN": 35.0, "HISS": 36.0, "r²SCAN": 33.0}}, {"charge": 1, "net_spin_μB": 1, "structure_in_HSE06": "One H lies between the sites, with 1 H at 1.14 Å, 4 O at 1.76 to 2.12 Å and 2 Al at 1.98 to 2.11 Å. One H lies between the sites, with 1 O at 1.06 Å and 1 H at 1.14 Å. Those two atoms are 1.14 Å apart.", "relaxation_is_a_rough_one_from_an_extended_curve_in": "HSE06, DD-r²SCAN, HISS and r²SCAN", "relaxation_energy_eV": {"HSE06": 3.79, "DD-r²SCAN": 4.32, "HISS": 4.37, "r²SCAN": 3.8}, "phonon_energy_meV": {"HSE06": 90, "DD-r²SCAN": 89, "HISS": 90, "r²SCAN": 91}, "Huang_Rhys_factor": {"HSE06": 41.0, "DD-r²SCAN": 48.0, "HISS": 48.0, "r²SCAN": 41.0}}], "electron_capture": {"reaction": "H_i–H_i(+2) + e⁻ → H_i–H_i(+1)", "centre": "attractive", "energy_released_eV": {"HSE06": 2.44, "DD-r²SCAN": 3.39, "HISS": 2.99, "r²SCAN": 2.49}, "barrier_rests_on_an_extended_curve_in": "HSE06, DD-r²SCAN, HISS and r²SCAN", "barrier_on_the_curves_eV": {"DD-r²SCAN": 0.09}, "Marcus's_barrier_eV": {"HSE06": 0.18, "DD-r²SCAN": 0.08, "HISS": 0.15, "r²SCAN": 0.15}, "absorbed_light_that_frees_the_carrier_eV": {"HSE06": 7.03, "DD-r²SCAN": 8.29, "HISS": 7.99, "r²SCAN": 6.81}, "doubts_on_the_cross_section": "A value over 1.1e-13 cm² passes what s-wave scattering allows at 300 K, so it only shows that the capture is very fast.", "direct_multiphonon_cross_section_at_300_K_cm²": {"HSE06": 3.2e-14, "DD-r²SCAN": 4.2e-13, "HISS": 7.1e-14, "r²SCAN": 4.3e-14}, "its_range_among_the_hybrids_in_decades": 1.1, "in_HSE06": {"coupling_eV_per_u½Å": 0.2, "coupling_taken_at": "H_i–H_i(+1)", "Sommerfeld_factor_at_300_K": 20.0, "coefficient_at_300_K_cm³_per_s": 6e-07, "cross_section_cm²": {"150 K": 6e-14, "450 K": 2.8e-14}, "its_activation_energy_near_300_K_eV": -0.02}}, "hole_capture": {"reaction": "H_i–H_i(+1) + h⁺ → H_i–H_i(+2)", "centre": "repulsive", "energy_released_eV": {"HSE06": 5.67, "DD-r²SCAN": 6.76, "HISS": 6.45, "r²SCAN": 4.66}, "barrier_on_the_curves_eV": {"r²SCAN": 0.02}, "Marcus's_barrier_eV": {"HSE06": 0.13, "DD-r²SCAN": 0.25, "HISS": 0.17, "r²SCAN": 0.02}, "emitted_light_eV": {"HSE06": 1.08, "DD-r²SCAN": 1.86, "HISS": 1.46, "r²SCAN": 0.34}, "its_width_at_0_K_eV": {"DD-r²SCAN": 1.06, "HISS": 1.08}, "doubts_on_the_cross_section": "In HSE06 the curves cross close to the minimum at which the coupling was taken, where a coupling that is linear in the move vanishes, so the cross-section may be off tenfold or more, mostly by being too small.", "direct_multiphonon_cross_section_at_300_K_cm²": {"HSE06": 4.8e-21, "DD-r²SCAN": 5.8e-23, "HISS": 9.8e-22}, "its_range_among_the_hybrids_in_decades": 1.9, "in_HSE06": {"coupling_eV_per_u½Å": 0.02, "coupling_taken_at": "H_i–H_i(+1)", "Sommerfeld_factor_at_300_K": 0.0013, "coefficient_at_300_K_cm³_per_s": 3.9e-14, "cross_section_cm²": {"150 K": 5.8e-22, "450 K": 1.5e-20}, "its_activation_energy_near_300_K_eV": 0.07}}, "agreement_between_methods": {"the_level_lies": {"in the gap's upper half": "HSE06, DD-r²SCAN, HISS and r²SCAN"}, "the_lower_barrier_on_the_curves_is": {"neither, within 0.05 eV or both too high": "HSE06", "the electron's": "DD-r²SCAN and HISS", "the hole's": "r²SCAN"}, "the_electron's_capture_is": {"not inverted": "HSE06, DD-r²SCAN, HISS and r²SCAN"}, "the_hole's_capture_is": {"inverted": "HSE06, DD-r²SCAN, HISS and r²SCAN"}, "range_of_λ_among_the_hybrids_as_percent_of_its_mean": 11}, "atoms_in_HSE06": {"orbital_that_takes_the_carrier": "By Löwdin's projections at x = 0.43 and one k-point, which can make like atoms differ, it has 38% on H1 (mostly s), 18% on O1 (mostly p), 7% on H2 (mostly s), 6% on O4 (mostly p) and 6% on O2 (mostly p), and 2% on the half of the atoms that is furthest from the defect.", "bonds_and_near_distances_that_change_most_Å_from_+2_to_+1": ["O1–H1 0.991 → 1.760", "O1–Al7 2.187 → 1.976", "Al2–O1 2.196 → 2.005", "O4–Al8 2.096 → 1.964", "O3–Al9 2.096 → 1.985", "Al1–O2 2.196 → 2.105"], "columns": "atom | place at x = 0, in Å from the defect's middle | move to x = 1, in Å | moments at x = 0 and 1, in μB | Bader charges likewise", "nearest_atoms": ["H1 | 0.77 -0.67 -0.26 | -0.62 0.44 0.22 | 0.00 0.31 | 0.61 -0.03", "H2 | -0.77 0.67 0.26 | 0.29 0.00 0.05 | 0.00 0.09 | 0.61 0.50", "O1 | 0.79 -1.30 -1.02 | 0.13 -0.10 -0.08 | 0.00 0.10 | -1.55 -1.67", "O2 | -0.79 1.30 1.02 | -0.04 0.07 0.00 | 0.00 0.10 | -1.55 -1.54", "O3 | -1.62 -0.03 -1.03 | -0.06 -0.04 -0.07 | 0.00 0.06 | -1.70 -1.70", "O4 | 1.62 0.03 1.03 | 0.06 0.06 0.09 | 0.00 0.06 | -1.70 -1.70", "Al1 | -2.52 1.45 -0.31 | 0.06 -0.03 0.02 | 0.00 0.01 | 2.58 2.58", "Al2 | 2.52 -1.45 0.31 | -0.12 0.05 -0.07 | 0.00 0.01 | 2.58 2.59", "Al3 | -0.06 0.08 -2.08 | 0.06 -0.07 0.09 | 0.00 0.04 | 2.59 2.59", "Al4 | 0.06 -0.08 2.08 | 0.01 0.00 0.00 | 0.00 0.03 | 2.59 2.59", "O5 | -0.73 -1.47 1.10 | -0.02 -0.02 0.02 | 0.00 0.07 | -1.72 -1.69", "O6 | 0.73 1.47 -1.10 | 0.02 0.04 -0.01 | 0.00 0.05 | -1.72 -1.70", "Al5 | -0.06 -2.82 -0.18 | 0.05 0.04 -0.05 | 0.00 0.01 | 2.59 2.59", "Al6 | 0.06 2.82 0.18 | 0.00 0.03 0.00 | 0.00 0.01 | 2.59 2.59", "Al7 | 2.44 -1.35 -2.45 | -0.05 -0.03 0.03 | 0.00 0.01 | 2.59 2.59", "Al8 | 2.41 1.39 2.42 | -0.01 -0.01 0.00 | 0.00 0.00 | 2.59 2.59", "Al9 | -2.41 -1.39 -2.42 | 0.01 0.01 0.00 | 0.00 0.00 | 2.59 2.59"]}, "curves_in_HSE06": {"columns": "x | Q in u½Å | the cell's energy in eV above its own minimum, of H_i–H_i(+2) | of H_i–H_i(+1). Brackets mark a point that the curve leaves out, as one charge's electrons are changing their state there or before it, and a dash one that wasn't obtained.", "points": ["-0.57 | -1.13 | 2.386 | (4.592)", "-0.38 | -0.77 | 1.341 | (3.550)", "-0.25 | -0.49 | 0.594 | (2.800)", "-0.13 | -0.26 | 0.166 | (2.362)", "0.00 | 0.00 | 0.000 | (2.162)", "0.14 | 0.29 | 0.177 | (2.146)", "0.29 | 0.57 | 0.636 | 1.801", "0.43 | 0.86 | 1.270 | 1.209", "0.57 | 1.14 | 1.988 | 0.684", "0.71 | 1.43 | 2.732 | 0.302", "0.86 | 1.71 | 3.469 | 0.076", "1.00 | 2.00 | 4.195 | 0.000", "1.19 | 2.39 | 5.194 | 0.149", "1.39 | 2.77 | 6.283 | 0.639"]}, "host_crystal": {"primitive_cell_Å": ["-4.7596 0.0000 0.0000", "2.3798 -4.1219 0.0000", "-2.3798 1.3740 4.3321"], "supercell_matrix": [[-2, -3, -1], [0, 2, -1], [3, 0, -1]], "nearest_image_Å": 12.7, "means_over_directions_in_r²SCAN": {"optical_permittivity": 3.1, "static_permittivity": 10.1, "mean_longitudinal_optical_phonon_meV": 108}, "masses_of_one_band_and_valley_in_HSE06": {"electron": {"density_of_states": 0.38, "harmonic_mean": 0.38}, "hole": {"density_of_states": 2.1, "harmonic_mean": 0.9}}}, "notes_on_the_results": {"notes_with_values_in_HSE06_unless_they_name_another_method": ["This H_i–H_i(+2) lies 0.66 eV above the lowest that was found at that charge, and so is metastable. The level between the two charges' lowest states is at 6.33 eV from the valence band's edge.", "H_i–H_i(+1) is never the lowest charge (a negative U), by at least 2.20 eV: +2 and 0 are equal at 4.13 eV from the valence band's edge.", "In HSE06, DD-r²SCAN, HISS and r²SCAN an atom moves by over 0.6 Å, so one straight vibration describes the change only roughly."]}, "run_times": ["HSE06 relaxation and search for lower electronic states in our DFT code, 4 runs (192 atoms): 19 to 33 s each on one H100.", "HSE06 in our DFT code: both charges' relaxations, the points of both curves, and the searches for lower electronic states (192 atoms): 171 s on one H100.", "HSE06 relaxation of the perfect supercell, and band edges in the primitive cell, in our DFT code (190 atoms): 22 s on one H200.", "HSE06 electron–phonon couplings with the band edges in our DFT code (192 atoms): 71 s on one H100.", "DD-r²SCAN in our DFT code: both charges' relaxations, the points of both curves, and the searches for lower electronic states (192 atoms): 198 s on one H100.", "DD-r²SCAN relaxation of the perfect supercell, and band edges in the primitive cell, in our DFT code (190 atoms): 14 s on one H200.", "HISS in our DFT code: both charges' relaxations, the points of both curves, and the searches for lower electronic states (192 atoms): 203 s on one H100.", "HISS relaxation of the perfect supercell, and band edges in the primitive cell, in our DFT code (190 atoms): 28 s on one H200.", "r²SCAN in our DFT code: both charges' relaxations, the points of both curves, and the searches for lower electronic states (192 atoms): 692 s on 32 vCPUs (Intel Xeon 6975P-C).", "r²SCAN relaxation of the perfect supercell, and band edges in the primitive cell, in our DFT code (190 atoms): 12 s on 32 vCPUs (AMD EPYC)."]}